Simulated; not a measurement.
{"formula": "Hf2WGa2", "space_group": "P4/mbm", "property": "Bader charges", "method": {"name": "r²SCAN, with Bader's analysis of the density", "program": "our DFT code", "known_error": "In our tests on over 100 crystals, our DFT code's and VASP's mean charges of an element differed by 0.01 e in the median, and by about 0.3 e at most, in perchlorates, where our DFT code's match a calculation with all the electrons."}, "notes": ["A Bader charge is not an oxidation state: in a salt it's usually smaller, and in an alloy it also counts how the atoms share the space.", "Our own script averages the atoms' charges, and gives any maximum of the density on a bond between two like atoms of a non-metal or metalloid to those atoms.", "Electrons between the atoms, as in an electride, count as an atom's unless the density has a maximum there.", "The values leave out spin–orbit coupling."], "structure": {"cell": {"a": 6.9, "c": 3.663}, "sites": [["Hf", "4g", 0.1785, 0.6785, 0], ["W", "2b", 0, 0, 0.5], ["Ga", "4h", 0.3739, 0.8739, 0.5]], "relaxed_in": "r²SCAN", "starting_structure": "a calculated one from the Alexandria database"}, "values": {"mean_charges_e": {"Hf": 1.46, "W": -0.59, "Ga": -1.17}, "mean_basin_volumes_Å3": {"Hf": 14.3, "W": 22.8, "Ga": 17.9}}, "ground_state": {"method": "r²SCAN", "program": "our DFT code", "energy_above_hull_meV_per_atom": 84, "magnetic_order": "none"}, "run_times": {"this_property": ["Our DFT code, r²SCAN single point with Bader charges (10 atoms, 504 k-points): 49 s on 4 vCPUs (Intel Xeon)."]}}